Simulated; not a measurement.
{"subject": "A step of wet etching: the W–O bond of WO₂(OH)–OWO₂OH, attacked in water by HCl, with 3 further water molecules", "context": "The cluster is a free molecule that stands for one site of WO₃, as on the metal in an oxidising bath, with no lattice to hold it. A metal starts with at most four neighbours here, fewer than it has in many solids, and so may react far more easily than its film. Its levels include its uptake of water, which is taken to be fast, so they aren't like for like with a nonmetal's. It can take up only the case's own few waters, which it shares with any second metal, so it may still have too few. The etchant is met in hydrochloric acid and the SC-2 clean. Clusters and etchants are crossed systematically, so this needn't be a workable etch, and one step's rate isn't a film's etch rate.", "cluster_smiles": "[O]=[W](=[O])([OH])[O:2][W:1](=[O])(=[O])[OH]", "etchant_smiles": "[ClH:3]", "numbered_atoms": "1 is the centre, 2 leaves it, and 3 or an atom like it attacks. Protons on N, O, S and halogens are free to move, so the names are of the starting forms.", "total_charge": 0, "method": {"search": "A learned potential (OrbMol-v2), with a correction for the solvent that we fitted to DFT, searched at random for the complexes, intermediates and saddles, with protons passing directly or by way of the other molecules. It kept only paths on which the named etchant breaks the named bond, though a water may bind the centre too, and which leave the cluster's other bonds whole. So an attack by another of the molecules, on another bond or on a capping group may be faster. It also left out structures with a further bridge to a metal, which can be much lower. Most of that search ran on a quicker network that we taught to copy the potential, which then refined the lowest. A second search tried more of the waters on each metal, and other ways of sharing them and their protons, at the minima and saddles of the likelier paths, and a third did so again at those that then seemed to decide the barrier. DFT converged those that seemed clearly lower, and ωB97M-V chose among them. B3LYP-D4 binds each of a metal's ligands about 10 kJ/mol more weakly than ωB97M-V. That, and its liking for H₃O⁺, were then allowed for in choosing those forms, the paths and the side wells. All structures are closed shells, so no path by way of radicals, or of the solid's own electrons and holes, was searched.", "structures_and_vibrations": "B3LYP-D4 in PySCF, in a C-PCM continuum of water with SMD's radii (but at least 2 Å for metals), then converged the lowest candidates, followed each saddle downhill to both its ends by relaxations in short steps, and gave the vibrations, by differences of its forces. Its basis is def2-SVP on H to F, and def2-TZVP on heavier atoms without the main groups' f functions, with diffuse functions on N, chalcogens and halogens. Every structure, vibration and energy here is from DFT or beyond. ", "energies": "Final energies are single points by PySCF, in the def2-TZVPD basis with density fitting, in SMD's continuum of water at 25 °C, with SMD18's radii for Br and I and at least 2 Å for each metal. Elements past Kr have def2's scalar-relativistic core potentials, and there is no other relativity, no spin–orbit coupling and no counterpoise correction. The second continuum is C-PCM, with 1.2 times the van der Waals radii (1.32 Å for H, and at least 2.4 Å for metals) and no surface tensions. The values in a vacuum are on the same structures. There most ions with two or more negative charges don't bind their last electrons, which only the basis holds in. CCSD(T) is a composite estimate of its basis limit in a vacuum, with ωB97M-V's solvation energy added: Hartree–Fock in quadruple zeta, MP2's correlation extrapolated from triple and quadruple zeta (both by PySCF), and Psi4's DLPNO-CCSD(T) less its local MP2 in triple zeta, with its normal cut-offs, but for a tight one on pairs and looser ones on triples. The bases are jun-cc-pV(n+d)Z for H, B to F and Al to Cl, cc-pwCVnZ for the d block, and aug-cc-pwCVnZ less its highest diffuse shell for the heavier p block, with core potentials from Cu on. The d block's outer cores and the heavier p block's d shells are correlated, and other cores are frozen. On 14 small reactions of ours, the local approximation was 0.014 eV (0.6% of their mean size) from canonical CCSD(T) on average, and at most 0.04 eV (3%), and bound every complex a little too weakly.", "charges_and_bond_orders": "Charges, Wiberg's bond orders (both in intrinsic atomic orbitals) and frontier levels are ωB97M-V's in SMD. Atoms are numbered by their lines in that point's own structure, and angles are in degrees.", "free_energies": "A free energy adds to each method's energy the zero-point and thermal terms of a rigid rotor and harmonic oscillator, with Grimme's free-rotor entropy for soft modes, at 1 mol/L. Each state is the lowest arrangement that was found for it, with no symmetry number or entropy of conformers, so values are for one bond. Changes of conformer and of hydrogen bonds, the moves of protons away from an intermediate's centre or within the reactants' and products' complexes, and a metal's uptake of water are all taken to be fast.", "barriers_and_rates": "The barrier is the largest rise in free energy along the path, from the separate reactants, their complex, or any intermediate that is reached before that rise's top. B3LYP-D4, with estimated thermal terms, judges which minima off the path are so reached. But where such a minimum seemed deep enough to raise the barrier, and its way in lay within about 30 kJ/mol of that top, ωB97M-V at 25 °C settles it for all methods. Every method's barrier is along the path that is lowest by ωB97M-V, which needn't be its own lowest. Rates are Eyring's, with no tunnelling or recrossing. The continuum is that of pure water at 25 °C at every temperature, which is a rough stand-in for a hot or concentrated bath, and its own entropy is counted in the energy. Bringing molecules together costs a gas's entropy here, so a barrier from the separate reactants probably grows too fast with temperature, by roughly 15 kJ/mol in 100 K, and these rates give no reliable activation energy."}, "known_errors": "These calculations missed their check against measurements, in every method. On 31 measured rates of molecules in water, ωB97M-V's barriers are 13 kJ/mol (17%) off on average, which is over a hundredfold in rate. It orders 49 of 53 clearly different pairs of molecules' rates rightly, but its differences are about as far off as the measured ones are large. Against 19 etch rates of Si, Ge and their compounds, each taken as one site's barrier, it's 27 kJ/mol (30%) off, and orders only 16 of 21 clear pairs rightly, so it doesn't predict selectivities. Its 22 activation energies are 30 kJ/mol (51%) too low on average. No molecule tested an oxidation, fluoride's attack on Si, or any bond of Si or Ge but Si–O, and nothing tested HfO₂, ZrO₂, a low-k film or any III–V compound but AlN. For metals, ωB97M-V's barriers are 15 kJ/mol (29%) too low on average for eight exchanges on dissolved Al and Ga. Against nine etch rates of metals' oxides they are 44 (54%) too low, and order only 8 of 14 clear pairs rightly. In our own tests, three new searches in place of the one, with an earlier and less thorough way of following them up, moved 102 barriers by 4 kJ/mol (6%) on average, 13 of them by over 10, and by at most 26. Converging and vibrating the structures again in a triple-zeta basis on every atom moved 21 smaller cases' barriers by 1.2 kJ/mol (1.4%) on average, and by at most 4. The forces leave out the grid's response. Adding it, on a finer grid, moved 34 structures' free energies by 0.3 kJ/mol on average (0.4% of a typical barrier), and by at most 3.", "separate_reactants": {"about": "The zero of every level is the cluster alone at 1 mol/L, and the etchant together with its waters at 1 mol/L, each in the continuum. That leaves out the coming together of Cl⁻ and H₃O⁺ from a dilute bath, whose free energy is +22 kJ/mol by ωB97M-V at 1 mol/L, from three waters round each. Its metal has taken up no more water there, so the other levels include any that it then binds.", "cluster": {"centre": "W6", "centre's_charge": 2.16, "centre's_neighbours": [{"atoms": "W6–O5", "group": "O(W), which leaves", "length_ang": 1.892, "bond_order": 0.8, "charge": -0.81, "hydrogen_bonds_accepted": 0}, {"atoms": "W6–O7", "group": "OH", "length_ang": 1.877, "bond_order": 0.91, "charge": -0.78, "hydrogen_bonds_accepted": 0, "angle_from_the_leaving_atom": 113}, {"atoms": "W6–O8", "group": "O", "length_ang": 1.726, "bond_order": 1.68, "charge": -0.71, "hydrogen_bonds_accepted": 0, "angle_from_the_leaving_atom": 110}, {"atoms": "W6–O9", "group": "O", "length_ang": 1.725, "bond_order": 1.69, "charge": -0.71, "hydrogen_bonds_accepted": 0, "angle_from_the_leaving_atom": 109}], "highest_filled_eV": -11.31, "lowest_empty_eV": 0.129, "imaginary_modes_counted_as_real_per_cm": ["20i"]}, "etchant_with_its_waters": {"molecules": "Cl⁻ + H₃O⁺ + 2 H₂O", "highest_filled_eV": -9.665}}, "mechanism": "binding first: the metal takes a new group, beside its waters or in place of one, and the bond breaks afterwards", "lowest_path_found": [{"point": "the reactants' complex", "molecules": "W₂H₉O₁₀⁺ + Cl⁻", "free_energy_at_25_C_kJ_per_mol": {"ωB97M-V": -32.4, "PBE0-D3(BJ)": -17.2, "r²SCAN-D4": -33.2, "LC-ωPBE-D3(BJ)": -33.3, "ωB97M-V in C-PCM": -55.1}, "energy_without_thermal_terms_by_ωB97M-V_kJ_per_mol": -107.2, "centre": "W6", "centre's_charge": 2.11, "centre's_neighbours": [{"atoms": "W6–O5", "group": "O(W), which leaves", "length_ang": 1.917, "bond_order": 0.74, "charge": -0.8, "hydrogen_bonds_accepted": 0}, {"atoms": "W6–O7", "group": "O", "length_ang": 1.748, "bond_order": 1.58, "charge": -0.71, "hydrogen_bonds_accepted": 1, "angle_from_the_leaving_atom": 95}, {"atoms": "W6–O8", "group": "O", "length_ang": 1.725, "bond_order": 1.7, "charge": -0.69, "hydrogen_bonds_accepted": 0, "angle_from_the_leaving_atom": 110}, {"atoms": "W6–O12", "group": "OH₂", "length_ang": 2.296, "bond_order": 0.24, "charge": -0.73, "hydrogen_bonds_accepted": 0, "angle_from_the_leaving_atom": 79}, {"atoms": "W6–O13", "group": "OH", "length_ang": 1.905, "bond_order": 0.84, "charge": -0.8, "hydrogen_bonds_accepted": 0, "angle_from_the_leaving_atom": 131}]}, {"point": "saddle 1", "what": "Between the two ends of its descents, W6–Cl10 forms.", "unstable_mode_per_cm": "57i", "that_mode_mostly_changes": ["W6–Cl10"], "free_energy_at_25_C_kJ_per_mol": {"ωB97M-V": -18.8, "PBE0-D3(BJ)": -6.2, "r²SCAN-D4": -19.8, "LC-ωPBE-D3(BJ)": -19.0, "ωB97M-V in C-PCM": -51.7}, "energy_without_thermal_terms_by_ωB97M-V_kJ_per_mol": -87.0, "centre": "W6", "centre's_charge": 2.1, "centre's_neighbours": [{"atoms": "W6–O5", "group": "O(W), which leaves", "length_ang": 1.866, "bond_order": 0.87, "charge": -0.8, "hydrogen_bonds_accepted": 0}, {"atoms": "W6–O7", "group": "O", "length_ang": 1.726, "bond_order": 1.69, "charge": -0.69, "hydrogen_bonds_accepted": 0, "angle_from_the_leaving_atom": 106}, {"atoms": "W6–O8", "group": "O", "length_ang": 1.738, "bond_order": 1.59, "charge": -0.74, "hydrogen_bonds_accepted": 1, "angle_from_the_leaving_atom": 109}, {"atoms": "W6–O9", "group": "OH", "length_ang": 1.891, "bond_order": 0.88, "charge": -0.79, "hydrogen_bonds_accepted": 0, "angle_from_the_leaving_atom": 118}, {"atoms": "W6–Cl10", "group": "Cl", "length_ang": 3.272, "bond_order": 0.09, "charge": -0.73, "hydrogen_bonds_accepted": 2, "angle_from_the_leaving_atom": 75}]}, {"point": "intermediate 1", "what": "an intermediate with the bond whole, and a new group other than water on the metal", "molecules": "W₂H₉O₁₀Cl", "free_energy_at_25_C_kJ_per_mol": {"ωB97M-V": -53.5, "PBE0-D3(BJ)": -31.3, "r²SCAN-D4": -46.6, "LC-ωPBE-D3(BJ)": -53.1, "ωB97M-V in C-PCM": -93.3}, "energy_without_thermal_terms_by_ωB97M-V_kJ_per_mol": -127.3, "centre": "W6", "centre's_charge": 1.94, "centre's_neighbours": [{"atoms": "W6–O5", "group": "O(W), which leaves", "length_ang": 1.891, "bond_order": 0.82, "charge": -0.81, "hydrogen_bonds_accepted": 0}, {"atoms": "W6–O7", "group": "O", "length_ang": 1.733, "bond_order": 1.69, "charge": -0.69, "hydrogen_bonds_accepted": 0, "angle_from_the_leaving_atom": 101}, {"atoms": "W6–O8", "group": "O", "length_ang": 1.733, "bond_order": 1.69, "charge": -0.69, "hydrogen_bonds_accepted": 0, "angle_from_the_leaving_atom": 101}, {"atoms": "W6–Cl10", "group": "Cl", "length_ang": 2.418, "bond_order": 0.61, "charge": -0.51, "hydrogen_bonds_accepted": 0, "angle_from_the_leaving_atom": 153}, {"atoms": "W6–O11", "group": "OH₂", "length_ang": 2.305, "bond_order": 0.23, "charge": -0.74, "hydrogen_bonds_accepted": 0, "angle_from_the_leaving_atom": 79}, {"atoms": "W6–O13", "group": "OH₂", "length_ang": 2.332, "bond_order": 0.22, "charge": -0.74, "hydrogen_bonds_accepted": 0, "angle_from_the_leaving_atom": 82}]}, {"point": "saddle 2", "what": "Between the two ends of its descents, W6–O5 breaks.", "unstable_mode_per_cm": "34i", "that_mode_mostly_changes": ["O5–W6"], "free_energy_at_25_C_kJ_per_mol": {"ωB97M-V": -6.8, "PBE0-D3(BJ)": 12.3, "r²SCAN-D4": 0.2, "LC-ωPBE-D3(BJ)": -7.4, "ωB97M-V in C-PCM": -42.6}, "energy_without_thermal_terms_by_ωB97M-V_kJ_per_mol": -76.6, "centre": "W6", "centre's_charge": 1.98, "centre's_neighbours": [{"atoms": "W6–O5", "group": "O(W), which leaves", "length_ang": 3.305, "bond_order": 0, "charge": -0.69, "hydrogen_bonds_accepted": 0}, {"atoms": "W6–O7", "group": "O", "length_ang": 1.719, "bond_order": 1.75, "charge": -0.65, "hydrogen_bonds_accepted": 0, "angle_from_the_leaving_atom": 174}, {"atoms": "W6–O8", "group": "O", "length_ang": 1.724, "bond_order": 1.73, "charge": -0.66, "hydrogen_bonds_accepted": 0, "angle_from_the_leaving_atom": 72}, {"atoms": "W6–O9", "group": "OH₂", "length_ang": 2.176, "bond_order": 0.35, "charge": -0.73, "hydrogen_bonds_accepted": 0, "angle_from_the_leaving_atom": 69}, {"atoms": "W6–Cl10", "group": "Cl", "length_ang": 2.395, "bond_order": 0.65, "charge": -0.49, "hydrogen_bonds_accepted": 0, "angle_from_the_leaving_atom": 77}, {"atoms": "W6–O11", "group": "OH", "length_ang": 1.939, "bond_order": 0.74, "charge": -0.78, "hydrogen_bonds_accepted": 1, "angle_from_the_leaving_atom": 83}]}, {"point": "the products' complex", "molecules": "WH₅O₅Cl + WH₄O₅", "free_energy_at_25_C_kJ_per_mol": {"ωB97M-V": -22.6, "PBE0-D3(BJ)": -5.0, "r²SCAN-D4": -15.0, "LC-ωPBE-D3(BJ)": -21.7, "ωB97M-V in C-PCM": -60.4}, "energy_without_thermal_terms_by_ωB97M-V_kJ_per_mol": -90.9, "centre": "W6", "centre's_charge": 1.96, "centre's_neighbours": [{"atoms": "W6–O5", "group": "OH(W), which leaves", "length_ang": 4.044, "bond_order": 0, "charge": -0.81, "hydrogen_bonds_accepted": 0}, {"atoms": "W6–O7", "group": "O", "length_ang": 1.735, "bond_order": 1.67, "charge": -0.64, "hydrogen_bonds_accepted": 1}, {"atoms": "W6–O8", "group": "O", "length_ang": 1.726, "bond_order": 1.73, "charge": -0.66, "hydrogen_bonds_accepted": 0}, {"atoms": "W6–O9", "group": "OH", "length_ang": 1.933, "bond_order": 0.74, "charge": -0.77, "hydrogen_bonds_accepted": 1}, {"atoms": "W6–Cl10", "group": "Cl", "length_ang": 2.4, "bond_order": 0.65, "charge": -0.49, "hydrogen_bonds_accepted": 0}, {"atoms": "W6–O11", "group": "OH₂", "length_ang": 2.307, "bond_order": 0.23, "charge": -0.72, "hydrogen_bonds_accepted": 0}, {"atoms": "W6–O12", "group": "OH₂", "length_ang": 2.283, "bond_order": 0.25, "charge": -0.74, "hydrogen_bonds_accepted": 0}]}], "barrier": {"at_25_C_kJ_per_mol": {"ωB97M-V": 46.7, "PBE0-D3(BJ)": 43.6, "r²SCAN-D4": 46.8, "LC-ωPBE-D3(BJ)": 45.7, "ωB97M-V in C-PCM": 50.7}, "range_over_the_methods_kJ_per_mol": 7.1, "that_range_as_percent_of_ωB97M-V's_barrier": 15, "by_ωB97M-V_it_runs": "from intermediate 1 to saddle 2", "its_parts_by_ωB97M-V_kJ_per_mol": {"energy_in_a_vacuum": -27.3, "the_continuum": 78.0, "zero_point_energy": -6.4, "thermal_enthalpy": -2.0, "minus_T_times_entropy": 4.4}, "the_same_rise_by_the_structures'_B3LYP-D4_kJ_per_mol": 46.4}, "rates": [{"celsius": 25, "barrier_by_ωB97M-V_kJ_per_mol": 46.7, "log10_of_the_rate_per_second_with_1_mol_per_L_of_etchant_with_its_parts_together": {"ωB97M-V": 4.6, "PBE0-D3(BJ)": 5.2, "r²SCAN-D4": 4.6, "LC-ωPBE-D3(BJ)": 4.8, "ωB97M-V in C-PCM": 3.9}}, {"celsius": 80, "barrier_by_ωB97M-V_kJ_per_mol": 47.8, "log10_of_the_rate_per_second_with_1_mol_per_L_of_etchant_with_its_parts_together": {"ωB97M-V": 5.8, "PBE0-D3(BJ)": 6.2, "r²SCAN-D4": 5.8, "LC-ωPBE-D3(BJ)": 5.9, "ωB97M-V in C-PCM": 5.2}}], "another_path": {"mechanism": "binding first: the metal takes a new group, beside its waters or in place of one, and the bond breaks afterwards", "points": ["the reactants' complex", "saddle 1", "intermediate 1", {"point": "saddle 3", "what": "Between the two ends of its descents, H17 moves from O11 to O5.", "unstable_mode_per_cm": "319i", "that_mode_mostly_changes": ["O5–H17", "O11–H17"], "free_energy_at_25_C_kJ_per_mol": {"ωB97M-V": 2.7, "PBE0-D3(BJ)": 15.3, "r²SCAN-D4": 2.4, "LC-ωPBE-D3(BJ)": 1.1, "ωB97M-V in C-PCM": -23.7}, "energy_without_thermal_terms_by_ωB97M-V_kJ_per_mol": -65.9, "centre": "W6", "centre's_charge": 1.96, "centre's_neighbours": [{"atoms": "W6–O5", "group": "O(W), which leaves", "length_ang": 2.226, "bond_order": 0.3, "charge": -0.85, "hydrogen_bonds_accepted": 1}, {"atoms": "W6–O7", "group": "O", "length_ang": 1.739, "bond_order": 1.65, "charge": -0.68, "hydrogen_bonds_accepted": 1, "angle_from_the_leaving_atom": 89}, {"atoms": "W6–O8", "group": "O", "length_ang": 1.727, "bond_order": 1.75, "charge": -0.65, "hydrogen_bonds_accepted": 0, "angle_from_the_leaving_atom": 168}, {"atoms": "W6–O9", "group": "OH", "length_ang": 1.955, "bond_order": 0.7, "charge": -0.8, "hydrogen_bonds_accepted": 1, "angle_from_the_leaving_atom": 80}, {"atoms": "W6–Cl10", "group": "Cl", "length_ang": 2.415, "bond_order": 0.63, "charge": -0.51, "hydrogen_bonds_accepted": 0, "angle_from_the_leaving_atom": 83}, {"atoms": "W6–O12", "group": "OH₂", "length_ang": 2.33, "bond_order": 0.23, "charge": -0.74, "hydrogen_bonds_accepted": 0, "angle_from_the_leaving_atom": 83}], "other_changing_bonds": [{"atoms": "O5–H17", "length_ang": 1.307, "bond_order": 0.33}, {"atoms": "O11–H17", "length_ang": 1.129, "bond_order": 0.49}]}, {"point": "intermediate 2", "what": "an intermediate with the bond whole, and a new group other than water on the metal", "molecules": "W₂H₉O₁₀Cl", "free_energy_at_25_C_kJ_per_mol": {"ωB97M-V": -33.9, "PBE0-D3(BJ)": -8.4, "r²SCAN-D4": -22.1, "LC-ωPBE-D3(BJ)": -34.1, "ωB97M-V in C-PCM": -73.8}, "energy_without_thermal_terms_by_ωB97M-V_kJ_per_mol": -108.4, "centre": "W6", "centre's_charge": 1.95, "centre's_neighbours": [{"atoms": "W6–O5", "group": "OH(W), which leaves", "length_ang": 2.282, "bond_order": 0.25, "charge": -0.83, "hydrogen_bonds_accepted": 0}, {"atoms": "W6–O7", "group": "O", "length_ang": 1.73, "bond_order": 1.71, "charge": -0.67, "hydrogen_bonds_accepted": 0, "angle_from_the_leaving_atom": 87}, {"atoms": "W6–O8", "group": "O", "length_ang": 1.727, "bond_order": 1.74, "charge": -0.66, "hydrogen_bonds_accepted": 0, "angle_from_the_leaving_atom": 169}, {"atoms": "W6–O9", "group": "OH", "length_ang": 1.952, "bond_order": 0.7, "charge": -0.79, "hydrogen_bonds_accepted": 1, "angle_from_the_leaving_atom": 81}, {"atoms": "W6–Cl10", "group": "Cl", "length_ang": 2.415, "bond_order": 0.62, "charge": -0.51, "hydrogen_bonds_accepted": 0, "angle_from_the_leaving_atom": 81}, {"atoms": "W6–O12", "group": "OH₂", "length_ang": 2.299, "bond_order": 0.24, "charge": -0.74, "hydrogen_bonds_accepted": 0, "angle_from_the_leaving_atom": 81}]}, {"point": "saddle 4", "what": "Between the two ends of its descents, W6–O5 breaks.", "unstable_mode_per_cm": "79i", "that_mode_mostly_changes": ["O5–W6"], "free_energy_at_25_C_kJ_per_mol": {"ωB97M-V": -1.3, "PBE0-D3(BJ)": 16.1, "r²SCAN-D4": 2.2, "LC-ωPBE-D3(BJ)": -1.7, "ωB97M-V in C-PCM": -34.8}, "energy_without_thermal_terms_by_ωB97M-V_kJ_per_mol": -76.6, "centre": "W6", "centre's_charge": 1.98, "centre's_neighbours": [{"atoms": "W6–O5", "group": "OH(W), which leaves", "length_ang": 3.265, "bond_order": 0, "charge": -0.82, "hydrogen_bonds_accepted": 0}, {"atoms": "W6–O7", "group": "O", "length_ang": 1.725, "bond_order": 1.73, "charge": -0.66, "hydrogen_bonds_accepted": 0, "angle_from_the_leaving_atom": 70}, {"atoms": "W6–O8", "group": "O", "length_ang": 1.719, "bond_order": 1.75, "charge": -0.65, "hydrogen_bonds_accepted": 0, "angle_from_the_leaving_atom": 175}, {"atoms": "W6–O9", "group": "OH", "length_ang": 1.936, "bond_order": 0.74, "charge": -0.78, "hydrogen_bonds_accepted": 1, "angle_from_the_leaving_atom": 81}, {"atoms": "W6–Cl10", "group": "Cl", "length_ang": 2.392, "bond_order": 0.66, "charge": -0.48, "hydrogen_bonds_accepted": 0, "angle_from_the_leaving_atom": 79}, {"atoms": "W6–O12", "group": "OH₂", "length_ang": 2.184, "bond_order": 0.34, "charge": -0.72, "hydrogen_bonds_accepted": 0, "angle_from_the_leaving_atom": 72}]}, "the products' complex"], "barrier_at_25_C_kJ_per_mol": {"ωB97M-V": 56.2, "PBE0-D3(BJ)": 47.5, "r²SCAN-D4": 49.0, "LC-ωPBE-D3(BJ)": 54.2, "ωB97M-V in C-PCM": 69.6}}, "net_reaction": {"about": "That bond's reaction with the neutral reagent, between separate molecules in the continuum with no explicit water, each at 1 mol/L but for water, which is pure. Against eight measured equilibria, ωB97M-V's net reactions are 28 kJ/mol (109%) too favourable for the four in which HF replaces a borate's OH, and 6 (47%) off on average for the rest.", "smiles": "Cl + [O]=[W](=[O])([OH])[O][W](=[O])(=[O])[OH] >> [O]=[W](=[O])([OH])[Cl] + [O]=[W](=[O])([OH])[OH]", "free_energy_at_25_C_kJ_per_mol": {"ωB97M-V": -2.6, "PBE0-D3(BJ)": -6.2, "r²SCAN-D4": -5.7, "LC-ωPBE-D3(BJ)": 3.3, "CCSD(T)": 2.2, "ωB97M-V in C-PCM": -10.2}, "energy_without_thermal_terms_by_ωB97M-V_kJ_per_mol": 0.7}, "starts_in_the_search": 10355, "series": ["MO₂(OH)–OMO₂OH, in which what changes is the element M", "WO₂(OH)–OWO₂OH with each etchant"], "structures_ang": {"the separate cluster": ["O -0.228 2.588 -0.839", "W -0.956 1.049 -1.123", "O -0.570 0.574 -2.736", "O -2.811 1.260 -0.918", "O -0.239 -0.227 0.076", "W 1.154 -0.671 1.278", "O 2.332 -1.953 0.576", "O 2.083 0.738 1.639", "O 0.449 -1.233 2.748", "H -3.438 0.774 -1.482", "H 2.223 -2.899 0.780"], "the reactants' complex": ["O 2.543 0.163 -0.349", "W 1.242 0.044 1.385", "O 2.059 1.187 2.356", "O 2.380 -1.437 1.760", "O 0.225 1.180 0.252", "W -0.542 1.356 -1.496", "O 0.949 1.051 -2.355", "O -0.933 3.008 -1.803", "O -0.183 -0.393 2.499", "Cl -2.629 -1.595 1.139", "O 0.283 -1.646 0.033", "O -2.425 1.167 -0.195", "O -1.626 0.165 -2.514", "H 2.271 -2.260 1.254", "H 2.133 0.444 -1.209", "H -2.458 1.812 0.531", "H -1.029 -0.819 2.167", "H 0.423 -1.584 -0.926", "H -0.692 -1.740 0.170", "H -2.591 0.203 -2.405", "H 3.141 -0.583 -0.528", "H -2.540 0.275 0.234"], "saddle 1": ["O 2.458 0.807 1.927", "W 0.868 0.404 1.443", "O 0.223 -0.031 3.170", "O 0.129 2.064 1.205", "O 1.143 0.097 -0.445", "W 0.652 0.074 -2.245", "O 1.474 1.397 -2.987", "O -1.046 0.418 -2.378", "O 1.170 -1.408 -3.300", "Cl -0.455 -2.761 -1.043", "O -1.235 -0.368 0.797", "O 1.248 -1.758 1.316", "O -1.693 2.516 -0.501", "H -1.921 -0.533 1.464", "H 0.725 -2.242 -3.041", "H -1.227 -1.154 0.199", "H -1.565 1.840 -1.201", "H 1.046 -2.273 2.116", "H 0.799 -2.220 0.553", "H -0.600 -0.511 3.357", "H -1.556 3.370 -0.941", "H -0.639 2.273 0.535"], "intermediate 1": ["O 2.029 0.922 0.623", "W 0.743 0.277 1.620", "O 0.524 1.458 2.862", "O 1.696 -1.020 2.685", "O -0.714 0.728 0.440", "W -1.458 1.464 -1.135", "O -3.105 0.948 -0.986", "O -1.522 3.146 -0.720", "O -0.974 -1.077 2.303", "Cl -1.536 1.780 -3.531", "O -0.852 -0.632 -1.876", "O 0.827 -1.579 0.040", "O 0.797 1.767 -1.649", "H 1.985 -1.857 2.289", "H -1.718 -1.192 1.688", "H 1.729 -1.759 -0.278", "H -0.754 -1.956 2.652", "H -0.196 -1.062 -1.272", "H -0.533 -0.761 -2.783", "H 1.142 1.337 -2.447", "H 1.396 1.494 -0.909", "H 0.495 -2.428 0.382"], "saddle 2": ["O 2.944 1.117 0.668", "W 1.396 0.907 -0.096", "O 0.342 0.314 1.469", "O 1.645 2.014 -1.660", "O 1.464 -0.652 -0.848", "W -1.151 -2.665 -0.654", "O -2.401 -3.843 -0.590", "O -0.828 -2.367 -2.321", "O -0.478 -2.082 1.332", "Cl 0.710 -4.137 -0.328", "O -2.119 -1.015 -0.341", "O 0.774 2.943 0.885", "O -0.779 1.262 -0.779", "H 1.862 2.952 -1.539", "H 0.206 -2.625 1.759", "H -0.200 -1.097 1.447", "H -0.032 3.342 0.517", "H -0.852 1.504 -1.716", "H 1.454 3.637 0.855", "H -2.597 -0.925 0.502", "H -1.337 0.449 -0.647", "H -0.023 0.967 2.085"], "the products' complex": ["O 0.574 2.158 0.538", "W -0.360 2.685 -0.840", "O 0.572 3.947 -1.577", "O -1.872 3.781 -0.405", "O -0.313 1.418 -2.237", "W 0.313 -2.020 -0.201", "O -0.235 -1.235 -1.648", "O -0.438 -3.574 -0.244", "O -0.830 -1.031 1.003", "Cl 2.438 -2.769 -1.028", "O 1.189 -2.665 1.834", "O 1.694 -0.309 0.414", "O -1.948 1.168 -0.004", "H -2.568 3.346 0.116", "H -1.561 0.348 0.406", "H 1.274 0.586 0.501", "H -0.357 0.449 -2.027", "H 1.485 -3.585 1.932", "H 1.879 -2.107 2.231", "H -2.613 0.864 -0.642", "H -0.853 -1.273 1.944", "H 2.529 -0.184 -0.065"], "saddle 3": ["O 1.174 2.306 0.682", "W 0.180 1.831 -0.673", "O 1.141 2.170 -2.078", "O -1.214 3.082 -1.100", "O 0.089 -0.046 -0.732", "W 0.635 -1.790 0.538", "O -0.025 -2.848 -0.675", "O 1.193 -2.884 1.752", "O -0.995 -1.194 1.439", "Cl 2.780 -1.496 -0.531", "O -0.586 -1.184 -2.766", "O 1.521 -0.140 1.923", "O -1.509 1.345 0.895", "H -1.970 3.108 -0.490", "H -1.064 -1.438 2.376", "H 2.440 -0.289 2.197", "H -0.291 -0.558 -1.873", "H -0.579 -2.086 -2.368", "H -1.509 -0.983 -3.009", "H -1.495 1.900 1.691", "H -1.394 0.403 1.201", "H 1.480 0.792 1.603"], "intermediate 2": ["O 1.271 1.289 1.264", "W 0.847 1.404 -0.420", "O 2.346 1.344 -1.283", "O 0.433 3.273 -0.493", "O 0.400 -0.562 -0.631", "W -0.311 -2.347 0.599", "O -0.961 -2.991 -0.869", "O -0.648 -3.565 1.776", "O -1.712 -1.068 1.056", "Cl 1.971 -3.032 0.208", "O -0.175 1.448 -2.502", "O 0.724 -1.144 2.262", "O -1.385 1.305 -0.016", "H 0.352 3.712 -1.355", "H -1.945 -1.014 1.998", "H 1.522 -1.538 2.649", "H 0.564 -0.883 -1.532", "H -1.121 1.227 -2.495", "H 0.230 0.889 -3.186", "H -1.735 2.028 0.529", "H -1.631 0.441 0.426", "H 0.965 -0.215 2.016"], "saddle 4": ["O 0.977 1.205 1.252", "W 0.822 1.476 -0.482", "O 2.419 1.930 -0.980", "O 0.052 3.243 -0.512", "O 0.822 -0.367 -1.052", "W -0.361 -2.534 1.083", "O -1.022 -2.811 -0.486", "O -0.973 -3.772 2.107", "O -1.504 -1.029 1.504", "Cl 1.767 -3.513 0.596", "O -0.012 1.618 -2.652", "O 0.986 -1.198 2.165", "O -1.445 1.017 -0.231", "H -0.906 3.307 -0.368", "H -1.475 -0.667 2.406", "H 1.918 -1.459 2.252", "H 0.048 -0.790 -1.455", "H 0.388 1.020 -3.305", "H 0.005 2.507 -3.044", "H -1.563 0.243 0.382", "H -1.920 0.797 -1.049", "H 0.978 -0.223 1.868"]}, "run_times": ["search by a learned potential (OrbMol-v2) plus a model of solvation, 7 runs (11 to 22 atoms): 97 to 1,712 s each on 16 vCPUs (AMD EPYC, Intel Xeon).", "convergence of saddles, with the descents to their ends, by B3LYP-D4 in C-PCM water, in PySCF, 7 runs (22 atoms): 522 to 1,650 s each on 8 vCPUs (AMD EPYC, Intel Xeon).", "relaxation of the lowest candidates by B3LYP-D4 in C-PCM water, in PySCF, 10 runs (11 to 22 atoms): 152 to 1,189 s each on 8 vCPUs (AMD EPYC, Intel Xeon).", "vibrations by B3LYP-D4 in C-PCM water, in PySCF, 12 runs (11 to 22 atoms): 156 to 1,412 s each on 16 vCPUs (AMD EPYC, Intel Xeon).", "def2-TZVPD single points in PySCF, in four functionals in SMD water, and in ωB97M-V also in C-PCM and a vacuum, 15 runs (22 atoms): 538 to 1,174 s each on 8 vCPUs (AMD EPYC, Intel Xeon).", "relaxation of the lowest candidates by B3LYP-D4 in C-PCM water, in PySCF, 4 runs (2 to 11 atoms): 16 to 324 s each on 4 vCPUs (AMD EPYC).", "vibrations by B3LYP-D4 in C-PCM water, in PySCF, 4 runs (2 to 11 atoms): 7 to 170 s each on 4 vCPUs (AMD EPYC, Intel Xeon).", "search by a learned potential (OrbMol-v2) plus a model of solvation, 3 runs (2 to 7 atoms): 9 to 144 s each on 4 vCPUs (AMD EPYC).", "def2-TZVPD single points in PySCF, in four functionals in SMD water, and in ωB97M-V also in C-PCM and a vacuum, 5 runs (2 to 11 atoms): 9 to 511 s each on 4 vCPUs (AMD EPYC)."]}